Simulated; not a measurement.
{"material": "amorphous Ti₄₅Nb₄₀Sc₁₀Zr₅ oxide", "nominal_atomic_percent": {"Nb": 12.7, "O": 68.25, "Sc": 3.17, "Ti": 14.29, "Zr": 1.59}, "how_its_cells_were_made": "The learned potential PET-MAD-S 1.6 cooled 6 melts of about 100 atoms (starting temperature 3400 to 4000 K) at 74 to 89 K/ps, with its pressure corrected to DFT's, to 45% of their starting temperature, and then to 300 K in a few ps. VASP, in r²SCAN+rVV10 without spin, then relaxed each glass's atoms and volume at 0 K. Springs kept the hot anions from pairing. So fast a quench leaves more disorder than a real glass has, and the composition may really crystallise or unmix.", "cell": "Number 4 of 6. One cell's values scatter about the glass's.", "atoms_in_the_cell": {"Nb": 13, "O": 67, "Sc": 3, "Ti": 14, "Zr": 1}, "structure": {"method": "A learned potential's quench, last relaxed in r²SCAN+rVV10 by our DFT code.", "cubic_cell_side_angstrom": 10.611, "positions_angstrom": {"Nb": [[7.51, 1.98, 1.08], [0.02, 6.54, 5.26], [2.07, 5.17, 9.69], [4.02, 5.56, 1.84], [5.11, 6.72, 9.45], [8.8, 1.18, 6.25], [3.0, 0.84, 5.3], [8.71, 7.51, 1.32], [3.58, 0.31, 9.49], [5.62, 9.19, 1.13], [7.77, 4.29, 8.01], [2.6, 7.87, 4.05], [1.01, 10.48, 7.69]], "O": [[7.76, 4.1, 3.9], [6.23, 5.19, 9.08], [0.84, 8.44, 4.76], [4.01, 2.05, 10.06], [10.2, 10.27, 6.19], [2.29, 9.49, 9.02], [4.78, 1.04, 4.56], [0.33, 1.5, 0.97], [3.3, 6.86, 9.05], [8.75, 3.73, 9.47], [2.33, 2.19, 4.12], [8.1, 8.56, 8.43], [0.41, 3.43, 3.0], [10.48, 9.2, 8.6], [5.99, 2.82, 8.07], [8.59, 5.82, 7.51], [5.5, 4.62, 2.51], [6.34, 6.64, 4.65], [3.38, 4.17, 8.42], [6.91, 7.73, 1.53], [1.62, 6.24, 4.19], [2.22, 6.1, 0.87], [1.79, 4.1, 6.01], [8.27, 0.57, 2.37], [1.32, 3.72, 0.24], [8.79, 1.08, 10.47], [2.87, 1.3, 1.86], [7.61, 0.25, 7.9], [0.94, 9.61, 0.75], [4.9, 10.48, 8.35], [4.48, 7.32, 0.72], [10.11, 4.71, 4.86], [8.24, 10.39, 4.74], [2.44, 10.08, 6.52], [9.12, 7.7, 5.02], [1.95, 1.32, 8.72], [3.76, 9.77, 0.47], [3.73, 7.9, 5.56], [6.34, 0.09, 0.48], [0.37, 0.05, 3.12], [6.25, 3.02, 0.2], [5.62, 7.34, 7.61], [4.23, 4.98, 10.5], [5.78, 9.72, 2.96], [3.8, 2.06, 6.72], [4.79, 3.64, 4.73], [1.31, 1.68, 6.32], [9.51, 8.82, 2.58], [6.94, 1.61, 5.52], [6.25, 1.87, 2.65], [4.0, 6.74, 3.25], [2.83, 9.99, 3.95], [6.47, 4.36, 6.25], [0.88, 3.97, 8.53], [2.37, 8.39, 2.19], [0.91, 6.67, 9.55], [8.72, 3.28, 1.6], [8.61, 2.89, 7.02], [8.97, 6.67, 10.35], [5.9, 8.47, 9.74], [10.03, 1.06, 8.25], [6.2, 9.33, 6.11], [9.34, 6.07, 2.47], [0.46, 6.73, 6.96], [3.04, 3.94, 2.22], [9.8, 2.03, 4.93], [8.97, 9.28, 0.25]], "Sc": [[10.36, 2.58, 9.8], [4.35, 2.6, 3.04], [9.73, 7.18, 8.52]], "Ti": [[1.56, 2.71, 1.75], [8.93, 10.18, 9.11], [6.24, 4.86, 4.4], [5.49, 7.71, 5.84], [6.7, 0.47, 3.86], [9.8, 9.3, 4.44], [6.46, 9.33, 7.96], [9.3, 4.37, 3.05], [5.04, 3.47, 9.5], [2.17, 3.1, 7.44], [0.74, 3.07, 4.89], [5.54, 2.68, 6.19], [9.79, 10.54, 1.47], [1.92, 10.32, 2.25]], "Zr": [[2.25, 8.08, 0.1]]}}, "density": {"method": "The volume that VASP's r²SCAN+rVV10 gave after the learned potential's quench.", "known_error": "It was 4% from the measured density (root mean square) in 45 oxide glasses and dense films.", "g_per_cm3": 4.41}, "thermal_conductivity": {"method": "Calculated by the harmonic theory of Allen and Feldman, in r²SCAN+rVV10 without spin, by our plane-wave PAW DFT code. That relaxed the cell's atoms again at its volume, to 0.003 eV/Å, and found its force constants by perturbation theory, at 500 eV and Γ. They were interpolated to 4×4×4 wavevectors, with the long-ranged forces of the Born charges. A mode's diffusivity sums its couplings to the others by the heat flux, and we gave that sum's delta function a Gaussian's standard deviation of 1.2 meV, which is four spacings of the lower half of the modes. The modes have Bose–Einstein statistics, and the structure is frozen at every temperature. Anharmonicity, the long free paths of sound waves, any electrons' heat and a film's interfaces are left out.", "known_error": "It usually reads low, and it failed its check on films. For about 55 bulk oxide glasses at room temperature, it gave a median 0.8 of the measured value, and 0.65 to 1.1 for eight in ten. About a quarter of those were measured as diffusivities, which we multiplied by our own heat capacities. For 19 oxide and nitride films the median was 0.8 too, but that range was 0.5 to 1.6, and it predicted the changes between one laboratory's films no better than assuming none. In–Zn and In–Ga–Zn oxides read 0.45 to 0.75, and no oxide of Hf or Zr could be checked. Other temperatures are nearly unchecked, and the cold values can be much lower still, as Si₃N₄'s was at 100 K.", "at_300_k_w_per_m_k": 1.0, "along_x_y_and_z_at_300_k_w_per_m_k": [0.991, 1.01, 1.01], "by_temperature_w_per_m_k": {"100 K": 0.475, "150 K": 0.679, "200 K": 0.825, "250 K": 0.929, "300 K": 1.0, "400 K": 1.1, "500 K": 1.15, "600 K": 1.18}}, "dielectric_response": {"method": "Perturbation theory in r²SCAN+rVV10 by our DFT code, on a shifted 2×2×2 mesh, with the ions' part from the harmonic modes at Γ. One soft mode can dominate that part in a cell.", "known_error": "These weren't themselves checked against measurements. In 356 oxide cells both constants were a median 2% above those of a method in VASP, whose static constant erred by about 25% against measured oxides. That one was 1.6 to 1.8 times too high for five of nine films with much La or Zr, and only 0.4 to 0.6 of the four highest measured constants, those of Nb₂O₅, SrTa₂O₆, LaLuO₃ and a bismuth borate.", "electronic_dielectric_constant": 5.17, "static_dielectric_constant": 23.8, "mean_born_charges_e": {"Nb": 6.17, "O": -2.55, "Sc": 4.26, "Ti": 5.18, "Zr": 5.6}}, "run_times": ["r²SCAN+rVV10 relaxation, perturbation theory with a field and Allen–Feldman sums in our DFT code (98 atoms): 651 s on 16 vCPUs (AMD EPYC)."]}